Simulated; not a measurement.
{"formula": "FeInO", "space_group": "P4/mmm", "property": "magnetic ground state among collinear orders", "method": {"name": "r²SCAN+rVV10", "program": "dft", "known_error": "On oxides and halides that come out as metals without a U in our tests, it told rightly whether a magnet has a net moment or is an antiferromagnet in 25 of 44, and gave moments to 32 of 38 that have no magnetic order. Its competing phases and elements may have used any of our builds. Put on one zero, their energies agreed within 0.13 meV per atom in nine of ten, but about one magnetic run in fifty ended in another state."}, "notes": ["The moments are spins alone, and a site's is that within a sphere whose radius is about 0.4 of its atom's shortest bond.", "Plain r²SCAN's moments in the antiferromagnetic metals that we tested were about right where the measured ones are large, but 1 to 2 μB too high where those are about 2 μB or less. Plain r²SCAN also gives moments, small or large, to many metals that have no magnetic order.", "Without a U, r²SCAN+rVV10 can turn an insulating oxide or halide with moments into a metal."], "caution": "Some of these results are doubtful; see the notes after them.", "values": {"magnetic_order": "antiferromagnetic", "kind_of_order_is_decided_in_this_method": true, "net_moment_μB_per_formula_unit": 0.0, "site_moments_μB": {"Fe": [3.34, -3.34], "O": [0.29, -0.29, 0.0]}, "list_of_orders": [{"order": "the ground state's order (spins opposed in 1/4 of the Fe–Fe pairs at 2.86 Å, half at 4.05 Å and all at 5.98 Å)", "energy_meV_per_magnetic_atom": -13.4}, {"order": "spins opposed in 1/4 of the Fe–Fe pairs at 2.86 Å, half at 4.05 Å and half at 5.98 Å", "energy_meV_per_magnetic_atom": -5.6}, {"order": "spins opposed in 1/4 of the Fe–Fe pairs at 2.86 Å, half at 4.05 Å and none at 5.98 Å", "energy_meV_per_magnetic_atom": -2.0}, {"order": "parallel spins", "energy_meV_per_magnetic_atom": 0}, {"order": "spins opposed in half of the Fe–Fe pairs at 2.86 Å, all at 4.05 Å and all at 5.98 Å", "energy_meV_per_magnetic_atom": 21}]}, "structure": {"cell": {"a": 2.86, "c": 6.112}, "sites": [["Fe", "1a", 0, 0, 0], ["In", "1b", 0, 0, 0.5], ["O", "1c", 0.5, 0.5, 0]], "relaxed_in": "r²SCAN+rVV10", "starting_structure": "a calculated one from the Alexandria database"}, "ground_state": {"method": "r²SCAN+rVV10", "program": "dft", "energy_above_hull_meV_per_atom": 396}, "notes_on_the_results": {"notes": ["By their coarse meshes of k-points, the list's energies can be several meV off.", "The crystal's strongest bonds, judged by their lengths, formed layers before its relaxation, and now form a three-dimensional network.", "Spins are opposed in 1/4 of the Fe–Fe pairs at 2.86 Å and in half at 4.05 Å. The spins form (102) layers 2.1 Å apart, two up and two down. The pairs that O bridges at over 140° are Fe–O–Fe at 4.05 Å (180°), half opposed.", "This is the lowest state found from 16 collinear starts. The list's distances and energies, per Fe, are from rougher runs with fewer k-points, on the structure relaxed from parallel spins. With the two compared states relaxed and with the full k-points, this state lies 21 meV per Fe below parallel spins. The list leaves out further states, from +3.2 up.", "In its magnetic order, a distortion shifts atoms by up to 0.02 Å, which is averaged out in the structure that is given."]}}